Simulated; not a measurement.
{"formula": "RbRa2IO6", "space_group": "R-3", "property": "refractive index and optical absorption", "method": {"name": "r²SCAN by independent particles, moved to HSE06's gap, without excitons, local fields, phonons or spin–orbit coupling", "program": "dft", "known_error": "In our tests on 54 crystals with direct gaps over 1.2 eV, it missed the refractive index measured below the gap by 3% on average, while Abbe numbers were about a quarter too high, and absorption near the edge was often only half the measured."}, "notes": ["If p, d or f levels of I form a band edge, spin–orbit coupling mixes them, which can brighten a weak or forbidden transition, though not one that parity forbids, and can shrink the spread between polarisations.", "The remaining notes are on the crystal's structure and ground state.", "Nearly all the compounds of Ra from which the hull is built are copies of like elements' compounds, so a missing competing phase is likelier than usual.", "The gap in r²SCAN is typically 20 to 30% too narrow, by our tests."], "structure": {"cell": {"a": 6.414, "c": 14.976}, "sites": [["Rb", "3a", 0, 0, 0], ["Ra", "6c", 0, 0, 0.2529], ["I", "3b", 0, 0, 0.5], ["O", "18f", 0.0695, 0.2675, 0.573]], "relaxed_in": "r²SCAN", "starting_structure": "a guess, made by putting other elements into another crystal's structure, with its cell estimated from like compounds, by learned potentials and a fit to DFT's volumes"}, "values": {"refractive_index_at_long_wavelengths": 1.83, "electronic_permittivity": 3.34, "refractive_index_at_589_nm": 1.85, "birefringence_at_long_wavelengths": 0.006, "birefringence_at_589_nm": 0.007, "abbe_number": 49, "onset_of_direct_absorption_at_1_per_μm_eV": 5.24, "onset_above_band_gap_eV": 0.77, "onset_of_direct_absorption_at_10_per_μm_eV": 6.06, "direct_absorption_at_589_nm_per_μm": 0, "efficiency_of_an_ideal_solar_cell_0.5_μm_thick_by_direct_absorption_percent": 0.0}, "ground_state": {"method": "r²SCAN", "program": "dft", "energy_above_hull_meV_per_atom": 0, "magnetic_order": "none"}, "notes_on_the_results": {"notes": ["Every transition is moved up by 1.09 eV, which makes the least direct gap 4.75 eV, as in HSE06. The band gap in HSE06 is 4.48 eV, and without phonons nothing is absorbed between the two.", "The transition across r²SCAN's least direct gap, at Γ, is forbidden or nearly so: its Kane energy 2|p|²/m is under 0.01 eV. The first transition at that point whose mean Kane energy is 1 eV or more lies 0.75 eV higher.", "Direct absorption that is under 1 per μm, but can still matter in a thick piece, begins at the least direct gap of 4.75 eV.", "Some polarisation reaches 1 per μm at 5.19 eV, and at 5.33 eV all of them do, a spread of 0.14 eV. By axis, it is first reached at 5.19 eV across c and 5.33 eV along c.", "Up to 12 eV, the mean ε₂, smoothed by 0.1 eV, has peaks of 2.0 at 6.5 eV, 4.5 at 9.0 eV and 5.9 at 10.5 eV.", "The onsets share the error of HSE06's gap. In our tests on crystals other than halides to which it gave 4 to 6 eV, HSE06 missed 14 measured band gaps by 0.4 eV on average, nearly always too narrow, and 28 edges of absorption by as much, either way."]}, "run_times": {"this_property": ["HSE06 single point with band energies (10 atoms, 3×3×3 k-mesh, bands at 3 k-points): 8 s on 16 vCPUs (AMD EPYC).", "r²SCAN single point with independent-particle optics, 2 runs (10 atoms, 98 k-points): 25 s (1 k-point for the optics, 30 empty bands) and 10 min (46 empty bands, k·p interpolation between the k-points) on 4 vCPUs (Intel Xeon).", "Together these used 44 vCPU-minutes."]}}